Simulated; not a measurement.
{"material": "amorphous SiO₂/largely crystalline HfO₂ with an oxide layer of 75% Ti and 25% C", "family": "dipole layers between amorphous silica and largely crystalline hafnia", "design": {"dopant": "Ti", "codopant": "C", "share": 25}, "added_cations_1e14_per_cm2": {"C": 1.81, "Ti": 5.44}, "method": "Learned potentials made this structure. NEP89 quenched the two films, and PET-MAD relaxed them, and then, with every mass set to 25 u, melted the middle of the stack at 5000 K, held it at 3200 K for 4.5 ps, cooled it to 1400 K in 9 ps and then to 100 K, and relaxed it. r²SCAN at 500 eV (PAW, Γ point, dipole correction) then relaxed it for up to 12 steps, towards 0.12 eV/Å. Atoms tagged 0 stayed where the potentials put them, and those tagged 2 moved as one body. The undoped stacks' and crystalline oxides' values were calculated beforehand in the DFT code, with the same PAW files. A threshold shift is the vacuum step of a blank, which is the same stack with a layer of HfO₂, less this stack's. In trials with C alone, no chain of bonds joined the silica to the hafnia in 12 of 16 cells. The shift of such a cell is that of two separate faces with the oxide between them, and not of a bonded gate stack. About half of the carbon was free CO₂.", "check_against_measurements": "This method missed its check: for six elements, differences between mean shifts were 0.32 V off, where 0.25 was allowed and predicting no change gives 0.44. That supports a large change's direction, and not its size. The other quantities are unchecked. No measured shift was compared for C. Measured with Ti alone, in other stacks: about +0.25 V for 1 nm of its oxide (Maeng et al., Applied Physics Letters 96, 082905, 2010).", "limits": "There is no silicon channel, gate metal or fixed charge, and the layer was put at the interface by hand. The potentials have no explicit long-range electrostatics. PET-MAD's energies favour large dipoles more than r²SCAN's do, so it probably exaggerates differences between layers. The slab's free faces can set its gap. The melt's height is fixed by an assumed volume for each oxide, which the added thickness mostly repeats.", "note": "This is one small glass. Its step scatters from glass to glass by 0.6 to 1.2 V, depending on the layer, so only the mean of many is a prediction. A state's shares are as the DFT code divides it among the atoms, and another division would give other shares.", "zero_of_the_shifts": "The blank only adds HfO₂ to HfO₂, which should shift nothing, yet its vacuum step lies 0.26 ± 0.05 V from that of the stack with no layer, for an unknown cause. So the zero of these shifts is unsure by about that much, and those from the blank were mostly more negative than the measured ones. This layer's mean shift is negative from the blank and positive from the stack with no layer, so the calculation doesn't show which way it moves a threshold.", "threshold_shift_of_all_cells_V": {"mean": -0.143, "standard_error": 0.059, "cells": 124, "mean_from_the_stack_with_no_layer": 0.131}, "r2SCAN": {"vacuum_step_hafnia_less_silica_eV": -1.705, "slab_gap_eV": 3.384, "highest_filled_state_shares": {"O": 0.95, "Si": 0.0, "Hf": 0.04, "Ti": 0.01, "C": 0.0}, "lowest_empty_state_shares": {"O": 0.19, "Si": 0.0, "Hf": 0.04, "Ti": 0.77, "C": 0.0}, "threshold_shift_V": 0.323, "largest_force_left_eV_per_angstrom": 0.08, "dopants": {"C": {"effective_coordination_number": 1.99, "oxygen_bond_angstrom": 1.16, "share_of_its_oxygens_on_Si": 0.0, "share_of_its_oxygens_on_Hf": 0.25}, "Ti": {"effective_coordination_number": 4.39, "oxygen_bond_angstrom": 1.876, "share_of_its_oxygens_on_Si": 0.12, "share_of_its_oxygens_on_Hf": 0.79}}, "Si_O_Si_bridges": 46, "oxygens_on_one_Si": 4, "O_O_bonds": 0}, "structure_from_the_learned_potentials": {"cell_angstrom": [10.5, 10.5, 29.0], "elements": "O O O O O O O O Si O Si O O O Si O Si O O Si O Si O O Si Si Si O O O Si O O O Si O Si O O O Si O O O O O O O O Si Si Si Si O Si O O O O Si O O Si O Si O Si O O O Si Si Hf O O Hf Hf O O O O Hf O O O O O Hf O Hf O O O O Hf O O Hf O Hf O Hf O O O O O O Hf O O O O Hf Hf Hf O Hf O O Hf O O O Hf O Hf O O O Hf Hf O O Hf O Hf O O O Hf O Hf O O Ti O Ti O O Ti O O O O O Ti O O O Ti O C Ti C O O O", "tags": "001010101101101100101000000111100101010101101000101000101111001110101011212122221212212111121121211212122211222212112122112122122122112111121211111111111111111111111111", "positions_angstrom": [[5.346, 7.885, 5.4], [6.791, 5.822, 5.801], [6.104, 0.329, 9.969], [0.037, 2.566, 6.616], [7.34, 3.866, 12.346], [3.437, 4.273, 8.035], [8.928, 5.829, 12.212], [1.665, 0.792, 5.648], [3.821, 9.141, 11.078], [7.888, 2.171, 10.179], [1.586, 2.216, 6.41], [7.213, 4.58, 9.81], [8.748, 10.325, 10.124], [2.336, 8.826, 7.146], [7.602, 0.732, 9.464], [1.925, 3.141, 10.101], [7.77, 0.373, 6.249], [4.191, 5.452, 5.776], [7.913, 1.845, 14.655], [1.474, 7.513, 7.623], [5.561, 2.573, 11.241], [8.383, 5.905, 6.07], [7.542, 0.557, 7.844], [5.347, 9.317, 7.596], [9.937, 8.491, 5.86], [5.214, 8.133, 8.711], [2.143, 9.734, 5.785], [0.018, 3.774, 11.774], [5.072, 8.635, 11.965], [3.94, 8.568, 9.572], [9.945, 10.307, 11.227], [5.153, 6.782, 7.796], [8.458, 3.424, 7.935], [2.019, 2.577, 12.726], [2.932, 2.97, 8.85], [3.817, 0.285, 11.12], [5.375, 6.476, 6.198], [7.614, 8.479, 12.395], [8.534, 5.994, 7.695], [2.478, 8.432, 11.6], [9.028, 3.075, 6.437], [4.159, 2.39, 17.88], [9.789, 5.134, 9.734], [8.937, 9.77, 5.95], [0.826, 6.377, 11.452], [9.098, 7.178, 5.323], [3.725, 9.862, 5.344], [1.899, 6.135, 6.843], [9.764, 7.711, 13.917], [8.52, 4.809, 8.805], [6.418, 7.848, 11.497], [2.922, 4.879, 6.604], [5.168, 9.394, 5.968], [10.449, 7.977, 7.314], [8.732, 8.878, 13.535], [0.84, 8.941, 5.081], [6.419, 7.952, 9.841], [8.041, 9.31, 15.009], [0.165, 8.934, 10.768], [1.086, 2.596, 11.406], [6.382, 10.398, 5.535], [2.355, 1.893, 7.796], [1.26, 7.763, 10.745], [4.248, 2.134, 9.24], [6.969, 3.325, 10.867], [8.192, 1.866, 5.74], [4.904, 1.317, 10.44], [2.261, 3.598, 5.812], [1.61, 7.331, 9.216], [8.988, 4.465, 5.585], [10.144, 5.283, 11.318], [7.45, 5.43, 12.765], [3.955, 2.459, 23.494], [1.568, 9.565, 18.151], [2.666, 4.212, 23.864], [3.822, 6.25, 20.137], [1.29, 4.21, 22.394], [0.168, 9.461, 22.098], [7.948, 5.954, 21.903], [7.942, 9.456, 21.903], [5.302, 0.775, 13.511], [3.952, 9.459, 23.495], [6.55, 7.404, 16.827], [5.421, 5.96, 22.096], [5.106, 7.709, 23.915], [9.352, 3.351, 19.104], [2.694, 9.459, 21.911], [0.133, 6.605, 15.35], [0.568, 5.305, 17.243], [0.941, 5.945, 19.091], [9.241, 9.264, 18.165], [7.912, 7.708, 23.856], [6.78, 2.313, 18.436], [8.97, 4.484, 15.809], [1.289, 7.712, 22.396], [1.686, 7.573, 20.213], [2.661, 0.709, 23.866], [2.893, 9.471, 19.77], [4.159, 4.035, 19.893], [3.958, 5.959, 23.492], [2.677, 0.66, 15.965], [6.541, 4.21, 22.389], [5.346, 5.026, 16.632], [10.352, 7.712, 23.919], [5.108, 4.209, 23.916], [2.664, 7.712, 23.867], [3.971, 0.804, 19.957], [1.502, 4.329, 20.192], [9.2, 9.459, 23.487], [2.698, 5.963, 21.91], [0.17, 2.461, 22.098], [5.416, 9.461, 22.099], [6.915, 4.097, 20.288], [9.202, 2.46, 23.488], [5.624, 4.005, 18.433], [0.099, 0.448, 18.508], [5.104, 0.71, 23.919], [2.774, 2.516, 19.762], [7.911, 0.712, 23.852], [10.351, 0.71, 23.916], [2.713, 9.196, 16.459], [4.296, 8.111, 20.226], [7.914, 4.212, 23.865], [4.084, 9.672, 17.979], [6.534, 0.711, 22.387], [7.944, 2.468, 21.904], [7.919, 9.574, 19.732], [0.173, 5.962, 22.103], [10.355, 4.208, 23.918], [1.497, 2.333, 18.132], [1.287, 0.71, 22.394], [9.202, 5.958, 23.49], [3.058, 6.263, 18.312], [9.591, 6.419, 19.461], [6.536, 7.711, 22.386], [7.131, 7.78, 20.248], [10.075, 3.429, 17.079], [6.605, 0.581, 20.24], [9.148, 0.765, 19.919], [2.696, 2.457, 21.912], [7.74, 5.946, 19.714], [5.418, 2.461, 22.098], [5.394, 0.672, 18.504], [1.437, 0.704, 20.234], [9.461, 10.148, 12.781], [1.886, 3.675, 14.222], [8.889, 7.059, 16.431], [7.931, 8.687, 16.736], [7.532, 4.953, 17.917], [9.669, 1.465, 17.135], [7.572, 5.673, 16.159], [5.565, 6.04, 19.055], [1.202, 8.087, 15.892], [6.82, 9.76, 17.999], [1.223, 5.328, 14.249], [0.37, 1.157, 11.117], [2.674, 2.305, 16.527], [7.198, 5.711, 14.331], [6.351, 6.29, 11.919], [3.92, 7.642, 16.076], [4.795, 6.656, 17.223], [3.887, 9.622, 14.295], [7.075, 1.5, 15.357], [8.079, 2.409, 19.843], [4.594, 10.454, 13.899], [3.375, 3.376, 15.206], [6.202, 1.165, 16.06], [0.98, 2.89, 15.635]]}, "structure_after_r2SCAN": {"cell_angstrom": [10.5, 10.5, 29.0], "elements": "O O O O O O O O Si O Si O O O Si O Si O O Si O Si O O Si Si Si O O O Si O O O Si O Si O O O Si O O O O O O O O Si Si Si Si O Si O O O O Si O O Si O Si O Si O O O Si Si Hf O O Hf Hf O O O O Hf O O O O O Hf O Hf O O O O Hf O O Hf O Hf O Hf O O O O O O Hf O O O O Hf Hf Hf O Hf O O Hf O O O Hf O Hf O O O Hf Hf O O Hf O Hf O O O Hf O Hf O O Ti O Ti O O Ti O O O O O Ti O O O Ti O C Ti C O O O", "tags": "001010101101101100101000000111100101010101101000101000101111001110101011212122221212212111121121211212122211222212112122112122122122112111121211111111111111111111111111", "positions_angstrom": [[5.346, 7.885, 5.4], [6.791, 5.822, 5.801], [6.133, 0.344, 9.977], [0.037, 2.566, 6.616], [7.36, 3.891, 12.336], [3.437, 4.273, 8.035], [8.964, 5.85, 12.167], [1.665, 0.792, 5.648], [3.854, 9.124, 11.093], [7.901, 2.183, 10.188], [1.586, 2.216, 6.41], [7.21, 4.591, 9.805], [8.817, 10.364, 10.044], [2.336, 8.826, 7.146], [7.623, 0.751, 9.451], [1.893, 3.253, 10.034], [7.77, 0.373, 6.249], [4.191, 5.452, 5.776], [7.85, 2.251, 14.726], [1.474, 7.513, 7.623], [5.577, 2.579, 11.251], [8.383, 5.905, 6.07], [7.542, 0.557, 7.844], [5.347, 9.317, 7.596], [9.937, 8.491, 5.86], [5.214, 8.133, 8.711], [2.143, 9.734, 5.785], [0.087, 3.813, 11.815], [5.13, 8.642, 11.958], [3.954, 8.572, 9.582], [10.047, 10.368, 11.099], [5.153, 6.782, 7.796], [8.458, 3.424, 7.935], [2.2, 2.635, 12.571], [2.932, 2.97, 8.85], [3.852, 0.271, 11.138], [5.375, 6.476, 6.198], [7.715, 8.515, 12.314], [8.534, 5.994, 7.695], [2.521, 8.395, 11.612], [9.028, 3.075, 6.437], [4.458, 2.677, 17.689], [9.805, 5.091, 9.721], [8.937, 9.77, 5.95], [0.83, 6.409, 11.408], [9.098, 7.178, 5.323], [3.725, 9.862, 5.344], [1.899, 6.135, 6.843], [9.946, 7.799, 13.751], [8.52, 4.809, 8.805], [6.48, 7.878, 11.471], [2.922, 4.879, 6.604], [5.168, 9.394, 5.968], [10.449, 7.977, 7.314], [8.885, 8.95, 13.39], [0.84, 8.941, 5.081], [6.444, 7.967, 9.819], [8.251, 9.488, 14.838], [0.276, 9.003, 10.642], [1.143, 2.656, 11.353], [6.382, 10.398, 5.535], [2.355, 1.893, 7.796], [1.312, 7.778, 10.71], [4.227, 2.127, 9.279], [6.979, 3.336, 10.866], [8.192, 1.866, 5.74], [4.924, 1.315, 10.456], [2.261, 3.598, 5.812], [1.664, 7.308, 9.2], [8.988, 4.465, 5.585], [10.179, 5.292, 11.289], [7.501, 5.455, 12.734], [4.291, 2.794, 23.248], [1.878, 9.864, 17.924], [3.002, 4.547, 23.618], [4.183, 6.557, 19.914], [1.625, 4.546, 22.148], [0.503, 9.796, 21.852], [8.283, 6.289, 21.658], [8.277, 9.791, 21.657], [5.392, 0.713, 13.471], [4.287, 9.794, 23.249], [6.936, 7.597, 16.641], [5.756, 6.295, 21.85], [5.441, 8.044, 23.669], [9.66, 3.666, 18.823], [3.029, 9.794, 21.666], [0.494, 6.748, 15.132], [1.033, 5.56, 17.054], [1.264, 6.296, 18.878], [9.589, 9.573, 17.987], [8.247, 8.043, 23.61], [7.081, 2.593, 18.166], [9.56, 4.939, 15.527], [1.624, 8.047, 22.15], [1.946, 7.942, 19.997], [2.996, 1.044, 23.62], [3.2, 9.755, 19.543], [4.466, 4.356, 19.66], [4.293, 6.294, 23.246], [3.061, 0.902, 15.821], [6.876, 4.546, 22.143], [5.328, 5.263, 16.512], [10.688, 8.047, 23.673], [5.443, 4.545, 23.671], [2.999, 8.047, 23.622], [4.272, 1.102, 19.724], [1.827, 4.673, 19.944], [9.536, 9.794, 23.241], [3.033, 6.298, 21.665], [0.505, 2.797, 21.852], [5.752, 9.797, 21.853], [7.241, 4.411, 20.027], [9.538, 2.796, 23.242], [5.901, 4.285, 18.194], [0.42, 0.753, 18.274], [5.439, 1.046, 23.673], [3.087, 2.82, 19.515], [8.246, 1.047, 23.606], [10.686, 1.045, 23.67], [3.018, 9.418, 16.253], [4.606, 8.406, 20.089], [8.249, 4.548, 23.619], [4.411, 9.878, 17.807], [6.869, 1.046, 22.141], [8.28, 2.803, 21.658], [8.256, 9.901, 19.507], [0.508, 6.297, 21.857], [10.69, 4.544, 23.672], [1.816, 2.676, 17.879], [1.622, 1.046, 22.148], [9.537, 6.293, 23.244], [3.38, 6.75, 18.101], [9.877, 6.69, 19.139], [6.872, 8.046, 22.14], [7.469, 8.096, 20.004], [10.499, 3.715, 16.844], [6.927, 0.902, 20.002], [9.463, 1.106, 19.67], [3.031, 2.792, 21.666], [8.032, 6.259, 19.458], [5.753, 2.797, 21.852], [5.695, 0.926, 18.29], [1.75, 1.042, 19.984], [9.581, 10.225, 12.646], [2.269, 3.878, 13.965], [9.311, 7.38, 16.299], [8.256, 8.929, 16.571], [7.808, 5.184, 17.599], [10.034, 1.77, 16.872], [8.044, 5.996, 15.978], [5.907, 6.345, 18.816], [1.558, 8.247, 15.702], [7.146, 10.034, 17.791], [1.676, 5.555, 14.019], [0.453, 1.226, 11.01], [3.055, 2.569, 16.289], [7.317, 5.748, 14.304], [6.394, 6.327, 11.921], [4.358, 8.016, 15.778], [5.07, 6.96, 16.994], [3.575, 9.832, 13.89], [7.016, 1.755, 15.337], [8.389, 2.73, 19.575], [4.486, 10.534, 13.68], [3.776, 3.522, 14.897], [6.145, 1.26, 15.949], [1.376, 3.153, 15.394]]}, "run_times": ["melt and quench of 2 cells with the learned potential PET-MAD, 64 runs (168 atoms): 2,254 to 6,858 s each on 4 vCPUs (AMD EPYC, Intel Xeon).", "r²SCAN relaxation, 124 runs (168 atoms): 97 to 1,110 s each on 16 vCPUs (AMD EPYC, Intel Xeon).", "HSE06 single point, 4 runs (168 atoms): 434 to 783 s each on 16 vCPUs (AMD EPYC, Intel Xeon)."]}